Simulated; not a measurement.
{"formula": "Ba2CaAl2P4", "space_group": "C2/m", "property": "point defect", "of": {"defect": "Ba on Ca's site"}, "method": {"name": "HSE06 supercell at one k-point, with the atoms held where r²SCAN+rVV10 left them after a search in PBEsol, and corrected for its size", "program": "VASP 6.6.1, with our DFT code for the band gap and the permittivities, and pydefect 0.10.1 for the correction"}, "notes": ["Charges from +2 to −2 were calculated, in a supercell of 54 atoms whose images lie 10.7 Å apart. There, at one mean-value k-point, away from Γ, VASP relaxed 17 defect structures with PBEsol, and then, with r²SCAN+rVV10, the best at each charge that the defect held. A relaxation stops, often at its first step in the second functional, once it is predicted to gain under 4 meV more in the first or 8 meV in the second, and that gain is counted. One that runs out of steps may have up to 50 meV left. The size correction (after Kumagai and Oba) uses a static permittivity of 14.5 to 17.1 by axis.", "VASP then ran HSE06 on one of the defect's structures and on the perfect cell, with the atoms held. Those are the states that were stable in r²SCAN or might become so, and the hybrid hasn't tested any other charge. The valence-band top is the perfect cell's highest level, moved by r²SCAN's step from its k-point to the true top, and the gap of 1.0 eV is HSE06's by our DFT code.", "An electron that might trap itself beside it wasn't sought. Only the nearest neighbours are listed, so longer bonds may be left out."], "caution": "The crystal's structure or ground state is in some doubt; see the notes after the results.", "values": {"host_band_gap_eV": 1.01, "stable_charges": [0], "transition_levels": []}, "structure": {"cell": {"a": 15.568, "b": 4.015, "c": 7.581, "beta": 109.69}, "sites": [["Ba", "4i", 0.1233, 0, 0.5421], ["Ca", "2a", 0, 0, 0], ["Al", "4i", 0.329, 0, 0.0229], ["P", "4i", 0.2109, 0, 0.1747], ["P", "4i", 0.4723, 0, 0.2469]], "relaxed_in": "r²SCAN+rVV10", "starting_structure": "a calculated one from the Alexandria database"}, "ground_state": {"method": "r²SCAN+rVV10", "program": "our DFT code", "energy_above_hull_meV_per_atom": 6, "magnetic_order": "none"}, "notes_on_the_results": {"notes": ["The defect is neutral at every Fermi level, with no level found in the gap. No positive state was found to be stable in the gap. No negative state was found to be stable in the gap.", "Counting from the valence-band top, the study from r²SCAN+rVV10's energies, in the same gap, has no level in the gap.", "At a charge of 0, it has 6 P at 3.04 to 3.17 Å and 4 Al at 3.47 Å, where Ca had 6 P at 2.87 to 3.10 Å and 4 Al at 3.38 Å.", "The remaining notes are on the crystal's structure and ground state.", "At its size, the gap in r²SCAN+rVV10 is typically 20 to 40% too narrow, by our tests, and can be under half the real one."], "on_the_method": {"known_error": "This sort of defect wasn't checked systematically, but donors' levels deeper than 0.1 eV were 0.3 eV from measured ones on average, and anion vacancies' 0.5 eV."}}, "run_times": {"this_property": ["Our DFT code, r²SCAN single point, 2 runs (9 atoms): 9 s (48 k-points) and 17 s (200 k-points) on 4 vCPUs (AMD EPYC).", "Our DFT code, r²SCAN single point with band energies (9 atoms, 108 k-points, bands at 179 k-points): 9 s on 16 vCPUs (AMD EPYC).", "Our DFT code, r²SCAN single point with band energies, 2 runs (9 atoms, 108 k-points): 12 s (bands at 37 k-points) and 20 s (bands at 32 k-points) on 4 vCPUs (AMD EPYC).", "Our DFT code, HSE06 single point with band energies (9 atoms, 80 k-points, bands at 3 k-points): 2.0 min on 16 vCPUs (AMD EPYC).", "Our DFT code, r²SCAN single point with band energies (9 atoms, 96 k-points, bands at 4 k-points): 12 s on 4 vCPUs (AMD EPYC).", "Our DFT code, r²SCAN DFPT Γ-point phonons, permittivity and Born charges with their ground state (9 atoms, 200 k-points, 945-point k-mesh for the density and further k-points of its own for the field's response): 1.7 min on 16 vCPUs (AMD EPYC).", "pydefect, finite-size charge corrections, 14 runs: 2 to 3 s each on 4 vCPUs (Intel Xeon), summing to 30 s.", "Its runs, timed or not, include those on the perfect crystal, and the semilocal search for the defect's structures."]}}